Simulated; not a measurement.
{"what": "The least recoil energy that knocks HfCl off a surface, as in sputtering and in the ion step of plasma atomic layer etching", "surface": "a rearranged form of bare monoclinic HfO₂(001), then modified (added HCl: 3 in the cell, or 2.8 per nm²)", "kick": "It's given to the group HfCl, led by its Hf, along the outward normal. All its atoms get the same velocity, whereas a real collision usually hits one. Of a recoil of the Hf alone, only 83% would be the motion of the group as a whole, so its threshold could be quite different.", "series": "Other records change the material, its ending, the modifier, its coverage, the kicked atoms or the angle.", "method": "Born–Oppenheimer molecular dynamics in plane-wave PAW DFT, with r²SCAN in VASP, a cutoff of 400 eV and no dipole correction. It has Γ alone, Gaussian smearing of 0.08 eV, whose free energy it follows, and the PAW files Cl, H, Hf_pv and O.", "search": "The kicked atoms are given one common velocity, and the rest start still, at 0 K. Velocity Verlet moves them on VASP's forces, with no thermostat and a time step that keeps each move under about 0.1 Å. As bonds stretch, the electrons are solved again from spin-polarised starts, and a lower state is taken. A trial near the threshold then goes back to about where that state became the lower. The energy that it still gains is added to the outward motion of the kicked atoms and their ligands. A trial ends once the leading atom has turned back, or has come clear, with whatever it carries, by 2.5 Å more than the covalent radii's sum and at least 4 Å, or by 0.8 Å less once it's over the whole slab and pulled by under 0.2 eV/Å. One that does neither in 1.6 ps or 700 steps, or that nears the slab's next image, counts as not leaving. One that is clear counts as leaving if it has energy to spare. That is its kinetic energy along the normal, less the binding that remains and the numerical drift of the total energy, of which a hot molecule, or one with atoms that weren't kicked, is charged only its rise's share. The binding comes from the slab and the fragment calculated apart, each neutral and as it stands. Kicks are tried until one that takes it off and one that doesn't lie within 6%. That assumes that a stronger kick never does less, which can fail where the atom runs into others or can take them with it. Where that seemed likely, a weaker kick was tried too.", "limits": "This is one site and one direction, and counts only the first flight. What leaves is taken to be neutral, and the electrons stay in their lowest state that was found. Their total spin is free to change, which a real flight may be too quick for, and would then cost more. There are no vibrations, which would spread the threshold, and no spin–orbit coupling, which would lower it for a heavy open-shell atom. It isn't the ion energy at which sputtering begins, since an ion passes on only part of its energy, and that has to be turned outwards.", "check_against_measurements": "Three thresholds in r²SCAN were checked against electron-beam damage. A threshold's largest part is the energy to free an atom, which was checked by 24 elements' cohesive energies, without zero-point or spin–orbit terms. In r²SCAN those are a mean of 0.36 eV (6%) off, and the differences between elements 0.51 eV (25%), of which 94% have the right sign. The three thresholds meet the marks that were set beforehand, and those differences miss theirs, of 20%. Neither check has a surface of this sort, so it's unchecked.", "slab": "Hf₃₂Cl₃H₃O₆₄, over 106 Å². The slab was cut from the bulk crystal, with 4 trilayers, of which the lowest is held. Its back is bare and relaxed. All that, and any count in its name, describes the surface as it was first made. A further search with nothing added, on learned potentials and then in DFT, found a rearranged form, which is the start here. Its energy against the first, in eV a cell, is -0.35 in r²SCAN+rVV10, -0.07 in RPBE and -0.15 in rev-vdW-DF2. Back bonds broken: 2 Hf–O. New ones: 2 Hf–O. A real surface needn't have this form. The modified layer is the lowest, in r²SCAN+rVV10 in our DFT code, of those that learned potentials proposed after 5,717 trial structures. A plasma leaves a layer that is less ordered, and often thicker. Its lattice is r²SCAN+rVV10's, from our DFT code. Its free atoms were relaxed in r²SCAN in VASP, to a largest force of 0.03 eV/Å.", "threshold_in_r²SCAN": {"eV": 17.6, "between_eV": [17.29, 17.85], "found": "as the middle of those two kicks, to within 1.6%", "the_Hf_leaves_just_above_it_as": "HfClO(OH)"}, "the_kicked_atoms": {"about": "In r²SCAN, before the kick. Bonds are judged by distance, up to 1.25 times the covalent radii's sum, but none is counted between a compound's cations, and only one for an H on a non-metal. Bader's charges scatter by about 0.1 e between like atoms.", "kicked_mass_Da": 213.9, "depth_of_the_Hf_under_the_highest_atom_Å": 2.05, "bonds_to_the_rest_Å": {"Hf–O": [1.91, 2.03, 2.12, 2.18, 2.34]}, "bonds_within_the_group_Å": {"Hf–Cl": [2.44]}, "in_the_way": "Going straight, a kicked Hf would pass 2.11 Å from H 101. They're 2.77 Å apart at rest, and their covalent radii sum to 2.06. That atom is carried off too.", "Bader_charges_e": {"the_kicked_Hf": 2.55, "the_whole_group": 1.89, "mean_of_the_atoms_that_hold_it": {"O": -1.29}}, "the_slab's_gap_on_these_k_points_eV": 4.28}, "frozen_removal_energy": {"about": "The energy to take the kicked atoms far away with every atom frozen, theirs and the slab's, as single points on the r²SCAN structure. The slab and the free atoms are each neutral, and each the lowest that a few starting spins led to. The other methods start from r²SCAN's electronic states, and only rVV10 has long-range dispersion. Nothing relaxes, so it's more than a desorption energy.", "eV": {"r²SCAN": 19.72, "r²SCAN+rVV10": 20.17, "PBEsol": 19.79, "RPBE": 17.3, "HSE06": 19.63}, "the_methods": "agree that it costs energy", "spread_eV": 2.86, "spread_%_of_r²SCAN's": 14.5, "moments_in_r²SCAN_μB": {"free HfCl": 1, "the slab that is left": 3.0}}, "trials_in_r²SCAN": [{"kick_eV": 16.75, "outcome": "the Hf turned back", "after_fs": 440, "steps_calculated": 297, "highest_rise_of_the_group's_centre_Å": 4.33, "drift_of_the_total_energy_%_of_the_kick": 4.8}, {"kick_eV": 17.29, "outcome": "the Hf turned back", "after_fs": 485, "steps_calculated": 327, "highest_rise_of_the_group's_centre_Å": 4.83, "drift_of_the_total_energy_%_of_the_kick": 5.4}, {"kick_eV": 17.85, "outcome": "HfClO(OH) leaves", "after_fs": 299, "steps_calculated": 201, "highest_rise_of_the_group's_centre_Å": 5.67, "kinetic_energy_along_the_normal_eV": 1.39, "binding_that_remains_eV": 0.09, "spare_eV": 1.14, "drift_of_the_total_energy_%_of_the_kick": 2.9}, {"kick_eV": 19.03, "outcome": "HfClO(OH) leaves", "after_fs": 202, "steps_calculated": 135, "highest_rise_of_the_group's_centre_Å": 5.18, "kinetic_energy_along_the_normal_eV": 4.31, "binding_that_remains_eV": 0.17, "spare_eV": 4.01, "drift_of_the_total_energy_%_of_the_kick": 1.7}, {"kick_eV": 21.62, "outcome": "HfClO(OH) leaves", "after_fs": 191, "steps_calculated": 128, "highest_rise_of_the_group's_centre_Å": 5.85, "kinetic_energy_along_the_normal_eV": 8.33, "binding_that_remains_eV": 0.1, "spare_eV": 8.03, "drift_of_the_total_energy_%_of_the_kick": 1.8}, {"kick_eV": 27.91, "outcome": "HfClO(OH) leaves", "after_fs": 158, "steps_calculated": 109, "highest_rise_of_the_group's_centre_Å": 6.1, "kinetic_energy_along_the_normal_eV": 15.28, "binding_that_remains_eV": 0.01, "spare_eV": 15.06, "drift_of_the_total_energy_%_of_the_kick": 1.2}], "the_slowest_flight_that_left": {"about": "In r²SCAN, after the kick of 17.85 eV. The rise, the kinetic energy and the pull are along the normal, for the centre of mass of the kicked atoms with any ligands that hung on them, less any that have broken away. Their moment is that within the PAW spheres, which hold only part of it.", "columns": ["fs", "rise_Å", "kinetic_energy_eV", "the_cell's_potential_energy_eV", "pull_back_eV_per_Å", "moment_μB"], "rows": [[13.3, 0.52, 16.31, 1.25, 4.28, 0.0], [26.8, 1.03, 14.26, 2.41, 3.92, 0.0], [41.8, 1.54, 12.17, 4.06, 4.25, 0.0], [56.8, 2.02, 10.04, 6.02, 4.76, 0.0], [74.8, 2.52, 7.48, 7.9, 5.29, 0.0], [95.8, 3.02, 4.9, 9.58, 4.59, 0.0], [122.8, 3.51, 2.9, 10.97, 3.08, 0.0], [157.3, 4.01, 1.89, 11.47, 1.76, 0.0], [196.3, 4.5, 1.77, 12.48, 0.38, 0.0], [236.8, 5.0, 1.6, 13.13, 2.29, 0.0], [282.94, 5.5, 1.09, 13.35, 0.34, 0.0]], "hardest_pull_eV_per_Å": 5.44, "at_a_rise_of_Å": 2.75, "as_HfClO(OH)_comes_clear": {"angle_from_the_normal_deg": 35, "kinetic_energy_of_its_sideways_motion_eV": 0.7, "kinetic_energy_of_its_rotation_and_vibration_eV": 0.76, "kinetic_energy_of_the_slab_eV": 1.87, "largest_move_of_an_atom_of_the_slab_Å": 2.43}}, "tests_of_the_method": {"The frozen removal energy in r²SCAN on a shifted 2×2 mesh": {"eV": 19.73, "difference_eV": 0.01, "difference_%": 0.1}, "The frozen removal energy in r²SCAN with harder or semicore PAW files at 600 eV": {"eV": 19.57, "difference_eV": -0.15, "difference_%": -0.8}}, "structure": {"about": "In Å, with atoms counted from 0.", "cell": [[10.179, 0.0, 0.0], [0.0, 10.368, 0.0], [0.0, 0.0, 25.3]], "symbols": ["O", "O", "O", "O", "O", "O", "O", "O", "Hf", "Hf", "Hf", "Hf", "Hf", "Hf", "Hf", "Hf", "O", "O", "O", "O", "O", "O", "O", "O", "O", "O", "O", "O", "O", "O", "O", "O", "Hf", "Hf", "Hf", "Hf", "Hf", "Hf", "Hf", "Hf", "O", "O", "O", "O", "O", "O", "O", "O", "O", "O", "O", "O", "O", "O", "O", "O", "Hf", "Hf", "Hf", "Hf", "Hf", "Hf", "Hf", "Hf", "O", "O", "O", "O", "O", "O", "O", "O", "O", "O", "O", "O", "O", "O", "O", "O", "Hf", "Hf", "Hf", "Hf", "Hf", "Hf", "Hf", "Hf", "O", "O", "O", "O", "O", "O", "O", "O", "H", "Cl", "H", "Cl", "Cl", "H"], "positions": [[4.043, 3.686, 2.0], [4.043, 8.87, 2.0], [9.132, 3.686, 2.0], [9.132, 8.87, 2.0], [1.29, 1.035, 2.263], [1.29, 6.219, 2.263], [6.38, 1.035, 2.263], [6.38, 6.219, 2.263], [2.806, 4.949, 2.895], [2.806, 10.134, 2.895], [7.896, 4.949, 2.895], [7.896, 10.134, 2.895], [0.106, 2.399, 3.099], [0.106, 7.583, 3.099], [5.196, 2.399, 3.099], [5.196, 7.583, 3.099], [1.55, 3.67, 3.667], [1.55, 8.854, 3.667], [6.64, 3.67, 3.667], [6.64, 8.854, 3.667], [3.633, 1.3, 3.998], [3.633, 6.484, 3.998], [8.723, 1.3, 3.998], [8.723, 6.484, 3.998], [3.917, 3.978, 4.601], [3.918, 9.165, 4.579], [8.994, 3.966, 4.6], [9.004, 9.151, 4.576], [0.879, 1.588, 4.991], [0.892, 6.764, 4.932], [5.957, 1.608, 4.998], [5.967, 6.782, 4.967], [2.459, 2.822, 5.47], [2.479, 7.976, 5.441], [7.536, 2.826, 5.484], [7.545, 8.002, 5.468], [4.735, 0.242, 5.831], [4.764, 5.428, 5.821], [9.838, 0.219, 5.807], [9.838, 5.438, 5.778], [1.199, 4.161, 6.292], [1.192, 9.282, 6.323], [6.32, 4.18, 6.333], [6.304, 9.353, 6.318], [3.183, 1.325, 6.735], [3.234, 6.508, 6.687], [8.286, 1.303, 6.72], [8.297, 6.481, 6.709], [3.539, 3.855, 7.207], [3.598, 9.054, 7.135], [8.637, 3.84, 7.238], [8.687, 9.033, 7.129], [0.43, 0.951, 7.659], [0.534, 6.271, 7.513], [5.528, 1.025, 7.667], [5.63, 6.261, 7.601], [2.005, 4.952, 8.088], [2.026, 10.052, 8.101], [7.158, 5.003, 8.131], [7.181, 10.185, 8.087], [4.254, 2.352, 8.487], [4.407, 7.642, 8.44], [9.395, 2.335, 8.473], [9.533, 7.629, 8.406], [0.739, 3.618, 8.935], [0.856, 8.779, 9.094], [5.76, 3.738, 8.958], [5.974, 8.857, 9.026], [2.698, 1.188, 9.351], [2.963, 6.403, 9.266], [7.773, 1.389, 9.347], [8.02, 6.616, 9.352], [3.086, 3.837, 9.864], [3.292, 8.976, 9.736], [8.186, 4.042, 9.947], [8.339, 9.256, 9.708], [5.038, 1.581, 10.326], [5.368, 6.735, 10.203], [-0.007, 1.51, 10.301], [0.348, 6.485, 10.032], [1.484, 2.768, 10.794], [1.907, 7.622, 10.793], [6.588, 2.829, 10.726], [6.973, 7.909, 10.63], [3.591, 0.291, 11.043], [4.196, 5.278, 10.831], [8.751, 0.396, 11.225], [9.31, 5.393, 11.104], [0.357, 4.048, 11.746], [2.066, 9.398, 11.84], [5.631, 4.245, 11.738], [8.086, 8.94, 12.074], [2.665, 1.719, 11.959], [3.02, 6.385, 11.858], [7.519, 1.645, 11.972], [7.552, 6.223, 11.923], [6.831, 5.556, 12.051], [0.219, -3.285, 12.783], [1.457, -0.631, 12.536], [10.081, 0.485, 13.272], [5.245, -1.14, 12.262], [8.17, 8.732, 13.013]], "held_atoms": [0, 1, 2, 3, 4, 5, 6, 7, 8, 9, 10, 11, 12, 13, 14, 15, 16, 17, 18, 19, 20, 21, 22, 23], "kicked_atoms": [86, 99], "direction_of_the_kick": [0, 0, 1], "moves_of_over_0.2_Å_by_the_end_of_the_trial_at_17.85_eV": {"Hf 39": [0.07, -0.12, 0.19], "O 40": [-0.14, -0.27, 0.29], "O 48": [-0.12, -0.12, 0.15], "O 53": [-0.08, -0.34, 0.3], "O 54": [-0.02, -0.22, 0.11], "Hf 56": [-0.11, -0.41, 0.46], "Hf 58": [-0.13, 0.14, -0.09], "Hf 59": [0.12, -0.13, 0.16], "Hf 61": [-0.19, -0.18, 0.07], "O 64": [-0.02, -0.3, 0.62], "O 67": [-0.09, -0.26, -0.15], "O 68": [0.28, -0.35, 0.08], "O 69": [-0.15, -0.22, 0.15], "O 71": [0.02, -0.27, 0.0], "O 72": [0.23, -0.21, 0.04], "O 73": [0.17, -0.34, 0.4], "O 74": [0.22, -0.18, 0.5], "O 75": [-0.08, -0.36, -0.01], "O 77": [-0.06, -0.31, -0.12], "O 78": [-0.05, -0.36, 2.4], "O 79": [-0.11, -0.06, 0.27], "Hf 80": [-0.5, -0.29, 1.34], "Hf 81": [0.03, -0.11, 0.19], "Hf 82": [0.07, 0.03, -0.19], "Hf 83": [-0.08, -0.22, -0.24], "Hf 84": [0.13, -0.15, 0.1], "Hf 85": [-0.05, -0.23, 0.22], "Hf 86": [0.37, 1.6, 5.67], "Hf 87": [0.05, -0.07, 0.38], "O 88": [-0.06, 0.23, 0.87], "O 89": [0.18, -0.06, 0.26], "O 90": [0.04, -0.23, 0.05], "O 91": [2.29, 1.86, 4.69], "O 93": [-0.11, -0.24, 0.18], "O 94": [0.86, 0.97, 3.48], "O 95": [0.25, 0.31, 0.15], "H 96": [0.85, 1.2, 0.95], "Cl 97": [0.03, 0.51, 0.2], "H 98": [0.16, -0.05, 0.21], "Cl 99": [-2.1, 2.29, 5.68], "Cl 100": [0.57, 0.06, -0.26], "H 101": [2.23, 1.17, 3.38]}}, "run_times": ["r²SCAN relaxation in VASP (102 atoms): 628 s on 32 vCPUs (AMD EPYC).", "single point in VASP (r²SCAN), 10 runs (97 to 102 atoms): 97 to 857 s each on 32 vCPUs (AMD EPYC, Intel Xeon).", "single points of a free atom or molecule in VASP, in several spin states (r²SCAN), 6 runs (2 to 5 atoms): 126 to 524 s each on 16 vCPUs (AMD EPYC, Intel Xeon).", "a leg of a r²SCAN trajectory in VASP, 17 runs (102 atoms): 239 to 4,867 s each on 32 vCPUs (AMD EPYC, Intel Xeon).", "single points in VASP (r²SCAN, r²SCAN+rVV10, PBEsol, RPBE), 2 runs (100 to 102 atoms): 174 to 662 s each on 32 vCPUs (AMD EPYC).", "single points of a free atom or molecule in VASP, in several spin states (r²SCAN, r²SCAN+rVV10, PBEsol, RPBE) (2 atoms): 212 s on 16 vCPUs (Intel Xeon).", "r²SCAN single point in VASP, with Bader's charges by critic2 (102 atoms): 106 s on 32 vCPUs (AMD EPYC).", "single points in VASP (r²SCAN, HSE06), 2 runs (100 to 102 atoms): 754 to 1,784 s each on 32 vCPUs (AMD EPYC, Intel Xeon).", "single points of a free atom or molecule in VASP, in several spin states (r²SCAN, HSE06) (2 atoms): 295 s on 16 vCPUs (AMD EPYC)."]}